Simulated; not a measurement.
{"formula": "LiSrSb", "space_group": "Pnma", "property": "lattice thermal conductivity", "of": {"temperature_K": 600}, "method": {"name": "the phonons' Boltzmann equation with three-phonon, four-phonon and isotope scattering, and wave-like tunnelling between branches, on forces from r²SCAN+rVV10", "program": "The DFT code, phono3py 4.13 and FourPhonon 1.3, with our own scripts for the force constants", "known_error": "In our test of r²SCAN near 300 K on 7 crystals with such strongly damped phonons, it was typically a factor of 1.4 from the measured value, and mostly too low."}, "notes": ["The conductivity is a mean over directions, for the perfect lattice as it is at 0 K, whether or not that survives to this temperature.", "The force constants were fitted to the forces in 118 randomly displaced supercells, with Born charges found by perturbation theory with r²SCAN.", "The strongest bonds set the cubic forces' share, which says little of a loosely held atom.", "The carriers' medians are weighted by the heat that each mode carries, and that of the free path needn't be the product of the other two. These medians follow whichever modes still carry the heat, so more scattering can raise them.", "Branches are counted from the lowest at each wavevector.", "The phonons' mesh has 637 wavevectors, and a listed mode's share of the heat is that of all its equivalent wavevectors together. The modes nearest Γ also stand for the longer waves that the mesh misses, so their shares, and those of the lowest frequencies, depend on the mesh. The four-phonon rates are sampled at random, so the lifetime and share of a mode that is scattered mostly that way can be far off.", "Tunnelling between branches is in the conductivity, and is left out of the shares of the heat and of the medians.", "Wavevectors q are in the reciprocal axes of the conventional cell.", "The values leave out spin–orbit coupling.", "The remaining notes are on the crystal's structure and ground state.", "Without spin–orbit coupling, a narrow gap in r²SCAN+rVV10 of a compound of Sb, Te, Hg or Tl can be too wide as well as too narrow.", "With spin–orbit coupling a gap in r²SCAN+rVV10 is usually too narrow, so it needn't be nearer the real one than the gap without."], "caution": "Some of these results are doubtful; see the notes after them.", "structure": {"cell": {"a": 8.026, "b": 4.814, "c": 8.43}, "sites": [["Li", "4c", 0.1588, 0.25, 0.0757], ["Sr", "4c", 0.0033, 0.25, 0.7079], ["Sb", "4c", 0.2767, 0.25, 0.4067]], "relaxed_in": "r²SCAN+rVV10", "starting_structure": "a measured one from the Crystallography Open Database"}, "values": {"conductivity_W_per_m_K": 1.5, "conductivity_by_axis_W_per_m_K": {"a": 1.5, "b": 1.9, "c": 1.2}, "isotopically_pure_conductivity_W_per_m_K": 1.6, "conductivity_in_100_nm_grains_W_per_m_K": 1.3, "conductivity_by_axis_within_one_100_nm_grain_W_per_m_K": {"a": 1.3, "b": 1.6, "c": 1.1}, "frequency_below_which_heat_is_carried_in_100_nm_grains_cm-1": {"50%": 58, "90%": 98}, "percent_of_heat_by_the_lowest_three_branches_in_100_nm_grains": 60, "lattice_thermal_diffusivity_mm2_per_s": 1.0, "isochoric_heat_capacity_MJ_per_m3_K": 1.5, "heat_carriers": {"median_free_path_nm": 12, "median_speed_km_per_s": 2.0, "median_lifetime_ps": 6.0, "percent_of_heat_capacity_that_carries_half_the_heat": 2.3}, "frequency_below_which_heat_is_carried_cm-1": {"50%": 55, "90%": 92}, "percent_of_heat_by_frequency_cm-1": {"0 to 40": 27, "40 to 60": 29, "60 to 80": 26, "80 to 100": 9, "100 to 120": 5, "over 120": 3}, "percent_of_heat_by_branch": {"1": 20, "2": 20, "3": 24, "4": 8, "5": 5, "6": 4, "7 to 36": 19}, "modes_that_carry_the_most_heat": [{"branch": 3, "at": "q = (0, 1/13, 1/7)", "equivalent_wavevectors": 4, "frequency_cm-1": 34, "speed_km_per_s": 4.2, "lifetime_ps": 15, "percent_of_heat": 2.4}, {"branch": 3, "at": "q = (1/7, 1/13, 1/7)", "equivalent_wavevectors": 8, "frequency_cm-1": 41, "speed_km_per_s": 3.9, "lifetime_ps": 8.0, "percent_of_heat": 2.0}, {"branch": 3, "at": "q = (0, 1/13, 0)", "equivalent_wavevectors": 2, "frequency_cm-1": 23, "speed_km_per_s": 4.2, "lifetime_ps": 19, "percent_of_heat": 1.6}, {"branch": 3, "at": "q = (1/7, 0, 0)", "equivalent_wavevectors": 2, "frequency_cm-1": 24, "speed_km_per_s": 4.0, "lifetime_ps": 16, "percent_of_heat": 1.4}, {"branch": 1, "at": "q = (1/7, 1/13, 0)", "equivalent_wavevectors": 4, "frequency_cm-1": 20, "speed_km_per_s": 2.5, "lifetime_ps": 25, "percent_of_heat": 1.4}, {"branch": 3, "at": "q = (0, 2/13, 1/7)", "equivalent_wavevectors": 4, "frequency_cm-1": 52, "speed_km_per_s": 4.0, "lifetime_ps": 12, "percent_of_heat": 1.3}, {"branch": 3, "at": "q = (1/7, 2/13, 1/7)", "equivalent_wavevectors": 8, "frequency_cm-1": 56, "speed_km_per_s": 3.7, "lifetime_ps": 6.5, "percent_of_heat": 1.2}, {"branch": 3, "at": "q = (1/7, 0, 1/7)", "equivalent_wavevectors": 4, "frequency_cm-1": 32, "speed_km_per_s": 3.7, "lifetime_ps": 8.9, "percent_of_heat": 1.1}], "heat_capacity_weighted_anharmonic_linewidth_percent_of_frequency": 5.1, "that_linewidth_without_four_phonon_scattering_percent": 3.0, "cubic_forces_at_classical_thermal_displacements_percent_of_harmonic": 26, "four_phonon_percent_of_heat_carrying_phonons_scattering": 28, "tunnelling_percent_of_conductivity": 10}, "ground_state": {"method": "r²SCAN+rVV10", "program": "dft", "energy_above_hull_meV_per_atom": 0, "magnetic_order": "none"}, "notes_on_the_results": {"notes": ["The conductivity would be 53% higher without four-phonon scattering, and unchanged in the relaxation-time approximation.", "Our own correction for the longest sound waves, which phono3py's mesh samples poorly, gives 7% of the conductivity.", "The grains' walls are taken to scatter every phonon. The conductivity in grains includes 0.15 W/(m K) of tunnelling, which was calculated again with the walls' scattering added to the modes' widths. The values by axis within one grain include tunnelling.", "Tunnelling isn't calculated again for the mean values without four-phonon scattering and with one isotope of each element, but is held at 0.15 W/(m K).", "By the fitted force constants, the lowest optical mode at Γ is 64 cm⁻¹, moving the atoms mostly along c, with 56% of its kinetic energy on Sb and 40% on Sr; and the lowest mode of the waves that double the cell, at q = (0, 0, 1/2), is 46 cm⁻¹, moving the atoms mostly along a, with 54% of its kinetic energy on Sb and 44% on Sr. A mode can be low because its atoms are heavy, so these shares needn't show which atom is held most loosely.", "At 600 K its phonons are strongly damped. Heat then also shifts their frequencies, which is left out, and can change the value by a third or more.", "A separate calculation of its harmonic spectrum, by frozen waves, found no imaginary mode at its own wavevectors."]}, "run_times": {"this_property": ["Drawing of randomly displaced supercells: 1 s on 4 vCPUs (Intel Xeon).", "r²SCAN+rVV10 single point, 84 runs: from 12 s (48 atoms, 4 k-points) to 3.1 min (48 atoms, 2×2×2 k-mesh) on 4 vCPUs, summing to 51 min.", "r²SCAN+rVV10 single point, 3 runs (60 atoms): from 3 s (2×2×2 k-mesh) to 3 s (9 k-points) on one H100 GPU, summing to 9 s.", "r²SCAN+rVV10 single point, 35 runs: from 8 s (36 atoms, 8 k-points) to 35 s (36 atoms, 2×2×2 k-mesh) on 16 vCPUs, summing to 8.3 min.", "r²SCAN DFPT permittivity and Born charges with their ground state (12 atoms, 72 k-points, further k-points of its own for the field's response): 43 s on 16 vCPUs (AMD EPYC).", "phono3py and FourPhonon, phonon Boltzmann transport with three-phonon scattering and randomly sampled four-phonon processes, after a fit of force constants to given forces (12 atoms, 637 three-phonon q-points): 2.1 min on 16 vCPUs (Intel Xeon).", "Together these used 6.4 vCPU-hours and 9 s of an H100."]}}